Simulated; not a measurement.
{"material": "amorphous Mg₀.₈Nb₀.₂O₁.₁₁N₀.₁₂ on monolayer MoTe₂", "family": "amorphous insulators on monolayer channels", "design": {"channel": "MoTe2", "host": "Mg", "guest": "Nb", "share": 0.2, "nitrogen": 0.1}, "what": "one cell of amorphous Mg₀.₈Nb₀.₂O₁.₁₁N₀.₁₂", "formula": "Mg44Nb11N7O61", "method": "Quenched from the melt with the learned potential PET-MAD, which also gave the vibrations, and relaxed with its cell in r²SCAN (our DFT code). The gap with vibrations is from one snapshot, so its difference from the gap at rest is noisy. A gap is at Γ. It passes over one filled level for every 20 anions, and up to as many empty ones that are spread over fewer than ten atoms. The optical permittivity is from r²SCAN in VASP.", "check_against_measurements": {"summary": "This method failed its check, against 20 barriers for holes by photoemission on MoS₂ and WS₂ of one or more layers. A change of insulator was 1.31 eV off (root mean square), where 0.5 was allowed and predicting no change gives 1.28. The values were 1.0 eV off, and the worst, one each of TiO₂ and ZnO, 2.5 eV. Three changes of channel on silica were 0.95 eV off, against 0.57. Six conduction edges by internal photoemission were from 0.4 eV too low to 1.4 eV too high. These figures are from before hydrogen was tethered to the anions in the melt. The channel's gap, which the barrier for electrons subtracts, is unchecked, as are the density, the permittivity and the bonds.", "properties": {}}, "caveats": ["By our own rule, a cell is partly crystallised if its cations' strongest Bragg peak is over half a perfect crystal's. Glassy ones have 0.15 to 0.4 of it, and some lie between.", "The hybrid's gaps of these glasses can miss those of real films by about 2 eV either way. Silica's is 9.9 eV against a measured 8.9 (Afanas'ev and Stesmans, 2000)."], "quench_ps": 14.7, "partly_crystallised": false, "density_g_cm3": 3.52, "optical_permittivity_zz": 3.47, "gap_ev": {"r2scan": 3.374, "hse06": 4.355, "dielectric_dependent_pbe0": 5.447, "dielectric_dependent_pbe0_with_vibrations": 4.992}, "cations": {"Mg": {"anions_around": 4.614, "median_bond_angstrom": 2.023}, "Nb": {"anions_around": 5.727, "median_bond_angstrom": 1.982}}, "largest_force_left_ev_angstrom": 0.054, "structure_from_learned_potential": {"lattice_angstrom": [[11.432, 0.0, 0.0], [0.0, 11.432, 0.0], [0.0, 0.0, 11.432]], "sites_fractional": [["Mg", 0.8661, 0.0906, 0.4625], ["O", 0.4401, 0.8535, 0.4934], ["Nb", 0.4635, 0.7202, 0.5896], ["O", 0.8011, 0.5085, 0.5516], ["Mg", 0.1086, 0.4901, 0.9407], ["Mg", 0.7268, 0.2936, 0.071], ["O", 0.5875, 0.2576, 0.9623], ["Mg", 0.9002, 0.1564, 0.2139], ["Mg", 0.0693, 0.3095, 0.1015], ["Mg", 0.0327, 0.5996, 0.4604], ["Mg", 0.4586, 0.0218, 0.5275], ["O", 0.6387, 0.6733, 0.5675], ["O", 0.6406, 0.3358, 0.6898], ["O", 0.2867, 0.8259, 0.9172], ["Nb", 0.8047, 0.5266, 0.9357], ["Mg", 0.2464, 0.2516, 0.867], ["Mg", 0.9456, 0.1048, 0.9761], ["O", 0.9343, 0.3302, 0.2082], ["Mg", 0.0686, 0.2956, 0.3348], ["Mg", 0.6043, 0.2547, 0.525], ["N", 0.3307, 0.7127, 0.6863], ["Mg", 0.1208, 0.0701, 0.4354], ["O", 0.1987, 0.5679, 0.8215], ["O", 0.1243, 0.7574, 0.529], ["O", 0.0999, 0.318, 0.9324], ["Nb", 0.653, 0.4934, 0.641], ["O", 0.7985, 0.1354, 0.063], ["Nb", 0.8693, 0.8671, 0.8532], ["O", 0.6316, 0.2949, 0.2139], ["O", 0.7737, 0.0466, 0.3185], ["Nb", 0.1255, 0.3736, 0.5846], ["O", 0.9125, 0.8753, 0.216], ["O", 0.5429, 0.8056, 0.7407], ["Mg", 0.7594, 0.6533, 0.4385], ["O", 0.7318, 0.7875, 0.1118], ["O", 0.0197, 0.4228, 0.4428], ["O", 0.8731, 0.5859, 0.0848], ["N", 0.0058, 0.0055, 0.5758], ["O", 0.7663, 0.5429, 0.303], ["Mg", 0.6208, 0.4429, 0.3002], ["Mg", 0.4349, 0.9874, 0.1818], ["O", 0.9032, 0.7571, 0.4728], ["O", 0.3314, 0.1873, 0.9983], ["Mg", 0.6657, 0.0982, 0.9478], ["Mg", 0.4207, 0.7385, 0.8547], ["Mg", 0.4676, 0.2488, 0.09], ["Nb", 0.4489, 0.5882, 0.0815], ["Mg", 0.6137, 0.1358, 0.2777], ["Mg", 0.0828, 0.9557, 0.1647], ["Mg", 0.6963, 0.735, 0.7147], ["O", 0.3826, 0.8396, 0.2542], ["O", 0.1959, 0.2814, 0.2224], ["Nb", 0.7416, 0.8962, 0.247], ["O", 0.9837, 0.9324, 0.9537], ["O", 0.4362, 0.0828, 0.6892], ["Mg", 0.2791, 0.425, 0.1867], ["O", 0.1744, 0.2583, 0.4775], ["O", 0.0517, 0.5632, 0.6246], ["Mg", 0.9169, 0.7576, 0.0839], ["Mg", 0.7103, 0.621, 0.1595], ["O", 0.1289, 0.9251, 0.3325], ["O", 0.5081, 0.9942, 0.9442], ["O", 0.4283, 0.6267, 0.4515], ["O", 0.9869, 0.1508, 0.3658], ["Mg", 0.5471, 0.9788, 0.7756], ["Mg", 0.9051, 0.5211, 0.6954], ["O", 0.587, 0.4277, 0.4714], ["Mg", 0.4948, 0.7294, 0.3242], ["Mg", 0.7836, 0.1927, 0.7101], ["N", 0.2664, 0.9706, 0.1045], ["O", 0.5437, 0.1278, 0.4305], ["O", 0.8312, 0.8417, 0.69], ["O", 0.6569, 0.1079, 0.7746], ["Nb", 0.1655, 0.6709, 0.697], ["O", 0.7798, 0.2156, 0.5374], ["Mg", 0.2867, 0.8942, 0.3928], ["O", 0.4243, 0.4192, 0.0845], ["Mg", 0.1396, 0.9006, 0.8753], ["Mg", 0.3372, 0.0298, 0.9312], ["N", 0.3086, 0.6284, 0.1503], ["Nb", 0.9897, 0.8446, 0.5964], ["Nb", 0.2894, 0.8107, 0.0877], ["O", 0.8177, 0.3642, 0.9406], ["O", 0.3683, 0.4079, 0.3408], ["Mg", 0.5215, 0.2211, 0.7816], ["O", 0.0224, 0.6359, 0.2968], ["Mg", 0.3527, 0.4968, 0.7633], ["Mg", 0.6025, 0.8705, 0.0232], ["O", 0.0491, 0.119, 0.113], ["Mg", 0.3072, 0.1755, 0.6154], ["N", 0.2607, 0.4739, 0.5888], ["Mg", 0.0684, 0.1108, 0.7263], ["O", 0.1136, 0.7809, 0.1004], ["O", 0.4868, 0.5337, 0.6527], ["O", 0.653, 0.5228, 0.0166], ["O", 0.4226, 0.1479, 0.2218], ["Mg", 0.3758, 0.2065, 0.3761], ["O", 0.418, 0.2886, 0.5408], ["O", 0.1915, 0.0547, 0.8328], ["Mg", 0.8723, 0.3565, 0.5091], ["O", 0.9231, 0.1535, 0.8105], ["O", 0.4679, 0.7622, 0.0353], ["O", 0.8566, 0.7229, 0.913], ["O", 0.2978, 0.0605, 0.4665], ["Mg", 0.5149, 0.4119, 0.9258], ["O", 0.5494, 0.5988, 0.2206], ["O", 0.3969, 0.3397, 0.8128], ["O", 0.1227, 0.4784, 0.1092], ["Mg", 0.1336, 0.6277, 0.1751], ["O", 0.4404, 0.5723, 0.9038], ["O", 0.9606, 0.3538, 0.6643], ["Mg", 0.9614, 0.324, 0.8378], ["O", 0.6078, 0.9734, 0.1754], ["Nb", 0.4025, 0.4492, 0.4924], ["O", 0.1736, 0.2521, 0.6995], ["Mg", 0.0111, 0.8023, 0.3392], ["O", 0.6728, 0.7913, 0.348], ["Mg", 0.2416, 0.1458, 0.135], ["Mg", 0.9203, 0.4986, 0.2343], ["N", 0.7315, 0.5647, 0.7746], ["O", 0.9591, 0.5112, 0.8577], ["N", 0.0603, 0.7955, 0.7515], ["O", 0.7312, 0.9257, 0.9088]]}, "structure_after_r2scan": {"lattice_angstrom": [[11.247, 0.031, -0.089], [0.031, 11.429, -0.057], [-0.089, -0.057, 11.619]], "sites_fractional": [["Mg", 0.8635, 0.0898, 0.457], ["O", 0.4373, 0.8542, 0.4998], ["Nb", 0.4623, 0.7214, 0.5914], ["O", 0.8012, 0.5095, 0.5543], ["Mg", 0.1127, 0.4889, 0.9433], ["Mg", 0.7295, 0.2941, 0.071], ["O", 0.5895, 0.257, 0.9619], ["Mg", 0.9003, 0.155, 0.2115], ["Mg", 0.0695, 0.3094, 0.1026], ["Mg", 0.0335, 0.6007, 0.4638], ["Mg", 0.4598, 0.0234, 0.5217], ["O", 0.6379, 0.6734, 0.5697], ["O", 0.6423, 0.3334, 0.6847], ["O", 0.281, 0.8188, 0.9198], ["Nb", 0.8064, 0.5297, 0.9383], ["Mg", 0.2479, 0.2474, 0.8667], ["Mg", 0.9499, 0.1054, 0.9753], ["O", 0.9343, 0.3301, 0.2081], ["Mg", 0.0676, 0.2953, 0.3358], ["Mg", 0.6021, 0.253, 0.5214], ["N", 0.3287, 0.7127, 0.6877], ["Mg", 0.1181, 0.0681, 0.4351], ["O", 0.1977, 0.5665, 0.8213], ["O", 0.1272, 0.7608, 0.5335], ["O", 0.1016, 0.3163, 0.9351], ["Nb", 0.6532, 0.4919, 0.6408], ["O", 0.8011, 0.1353, 0.0607], ["Nb", 0.874, 0.8649, 0.851], ["O", 0.6313, 0.2958, 0.2104], ["O", 0.7715, 0.047, 0.313], ["Nb", 0.1232, 0.3721, 0.5858], ["O", 0.9094, 0.874, 0.2165], ["O", 0.5425, 0.804, 0.7411], ["Mg", 0.757, 0.6537, 0.4405], ["O", 0.7275, 0.7884, 0.1111], ["O", 0.0181, 0.4218, 0.4458], ["O", 0.8758, 0.5899, 0.0877], ["N", 0.0033, 0.0068, 0.5751], ["O", 0.7688, 0.5441, 0.3047], ["Mg", 0.6221, 0.4432, 0.2994], ["Mg", 0.4274, 0.985, 0.2064], ["O", 0.9027, 0.7565, 0.4725], ["O", 0.3319, 0.1902, 0.0022], ["Mg", 0.6697, 0.0988, 0.9417], ["Mg", 0.4201, 0.7376, 0.8547], ["Mg", 0.4718, 0.2488, 0.0915], ["Nb", 0.451, 0.588, 0.0782], ["Mg", 0.6109, 0.1384, 0.2753], ["Mg", 0.0843, 0.9546, 0.1683], ["Mg", 0.6968, 0.7321, 0.717], ["O", 0.3765, 0.8346, 0.2635], ["O", 0.199, 0.2807, 0.2277], ["Nb", 0.7362, 0.8954, 0.2455], ["O", 0.988, 0.9341, 0.9525], ["O", 0.4407, 0.0872, 0.6791], ["Mg", 0.2807, 0.4252, 0.1859], ["O", 0.1728, 0.2554, 0.4795], ["O", 0.0499, 0.5671, 0.6262], ["Mg", 0.9156, 0.7619, 0.0815], ["Mg", 0.7124, 0.6223, 0.1616], ["O", 0.125, 0.9227, 0.3347], ["O", 0.5106, 0.9943, 0.9324], ["O", 0.4246, 0.6285, 0.4524], ["O", 0.9853, 0.1503, 0.3635], ["Mg", 0.5467, 0.9794, 0.7685], ["Mg", 0.9061, 0.5221, 0.6989], ["O", 0.5876, 0.428, 0.4691], ["Mg", 0.4919, 0.7228, 0.3241], ["Mg", 0.7872, 0.1903, 0.7048], ["N", 0.2711, 0.9692, 0.1065], ["O", 0.5479, 0.1238, 0.4264], ["O", 0.8292, 0.8406, 0.69], ["O", 0.6619, 0.1067, 0.772], ["Nb", 0.1634, 0.6735, 0.7027], ["O", 0.7804, 0.2143, 0.5351], ["Mg", 0.2809, 0.8853, 0.4023], ["O", 0.4244, 0.4197, 0.0821], ["Mg", 0.1422, 0.9059, 0.8728], ["Mg", 0.3414, 0.0325, 0.9404], ["N", 0.3092, 0.6302, 0.1443], ["Nb", 0.9884, 0.8465, 0.5959], ["Nb", 0.2898, 0.8085, 0.0865], ["O", 0.8216, 0.3676, 0.9464], ["O", 0.3638, 0.4157, 0.3402], ["Mg", 0.5255, 0.2211, 0.7762], ["O", 0.0292, 0.6331, 0.3022], ["Mg", 0.3529, 0.4947, 0.7614], ["Mg", 0.5999, 0.8762, 0.0211], ["O", 0.0523, 0.1183, 0.1147], ["Mg", 0.3084, 0.1791, 0.6089], ["N", 0.2598, 0.4713, 0.5878], ["Mg", 0.0703, 0.1103, 0.7257], ["O", 0.1114, 0.7814, 0.1047], ["O", 0.4848, 0.5332, 0.65], ["O", 0.6535, 0.5261, 0.0171], ["O", 0.4217, 0.1509, 0.2234], ["Mg", 0.3631, 0.2117, 0.3715], ["O", 0.4181, 0.2883, 0.5317], ["O", 0.1969, 0.0582, 0.8346], ["Mg", 0.8694, 0.357, 0.5099], ["O", 0.9261, 0.1544, 0.8107], ["O", 0.4681, 0.7626, 0.035], ["O", 0.8591, 0.7217, 0.9127], ["O", 0.2967, 0.0594, 0.461], ["Mg", 0.5131, 0.4087, 0.9258], ["O", 0.5499, 0.5966, 0.2199], ["O", 0.3975, 0.3372, 0.8103], ["O", 0.1226, 0.4777, 0.1107], ["Mg", 0.1336, 0.6284, 0.1764], ["O", 0.4406, 0.5711, 0.9028], ["O", 0.959, 0.3547, 0.6656], ["Mg", 0.9611, 0.325, 0.8392], ["O", 0.5999, 0.973, 0.1745], ["Nb", 0.4018, 0.4515, 0.4906], ["O", 0.1745, 0.2513, 0.6983], ["Mg", 0.0074, 0.8001, 0.3386], ["O", 0.6698, 0.7903, 0.3461], ["Mg", 0.2438, 0.1463, 0.1358], ["Mg", 0.923, 0.4995, 0.2346], ["N", 0.7305, 0.5605, 0.7761], ["O", 0.9605, 0.5105, 0.8591], ["N", 0.0576, 0.8024, 0.7521], ["O", 0.7376, 0.926, 0.9108]]}, "run_times": ["r²SCAN and HSE06 on the channel in our DFT code, 2 runs (3 to 12 atoms): 17 to 235 s each on 16 vCPUs (AMD EPYC, Intel Xeon).", "melt, quench and vibrations of the glass with PET-MAD, 6 runs (123 atoms): 2,647 to 3,826 s each on 4 vCPUs (AMD EPYC).", "r²SCAN relaxation of the glass in our DFT code, 6 runs (123 atoms): 185 to 620 s each on 16 vCPUs (AMD EPYC).", "levels of the glass in our DFT code, once with HSE06 and twice with dielectric-dependent PBE0, 6 runs (123 atoms): 442 to 707 s each on 16 vCPUs (AMD EPYC, Intel Xeon).", "melt and quench of the film with PET-MAD, 16 runs (180 atoms): 2,513 to 4,135 s each on 4 vCPUs (AMD EPYC).", "relaxation of the sheet on the film with PET-MAD and D3, 16 runs (216 atoms): 531 to 1,102 s each on 4 vCPUs (AMD EPYC).", "r²SCAN+rVV10 relaxation of the stack in our DFT code, 16 runs (216 atoms): 117 to 343 s each on 16 vCPUs (AMD EPYC, Intel Xeon)."]}